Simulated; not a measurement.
{"formula": "Zr5Ni2Al", "space_group": "I4/mmm", "property": "relaxed structure and formation energy", "method": {"name": "r²SCAN", "program": "dft", "known_error": "On magnetic metals in our tests, it missed measured formation enthalpies by 0.08 eV per atom and volumes by 2% on average. Its competing phases and elements may have used any of our builds. Put on one zero, their energies agreed within 0.13 meV per atom in nine of ten, but about one magnetic run in fifty ended in another state."}, "notes": ["A learned potential took the relaxation's first steps, and DFT finished it. No distortion of lower symmetry was looked for, except any that an order of spins or orbitals brings, so the crystal may be unstable against one.", "The hull is built from a list of measured and predicted phases of these elements, in the same method. Most of those were relaxed by a learned potential and then loosely by DFT, which in a few left the potential's cell as it was.", "In our tests the cohesive energies of 22 transition metals missed by 0.4 eV per atom on average, and a compound carries its elements' errors in proportion.", "The states at the Fermi level are averaged over about 0.1 eV.", "A label such as Zr1 counts that element's sites, in the structure's order.", "The formation energy is relative to ω-Zr (lower in r²SCAN than its usual form), ferromagnetic fcc Ni and fcc Al.", "Our list of phases has no other structure of this formula, so none was compared."], "caution": "Some of these results are doubtful; see the notes after them.", "structure": {"cell": {"a": 4.372, "c": 15.587}, "sites": [["Zr", "2a", 0, 0, 0], ["Zr", "8g", 0, 0.5, 0.1405], ["Ni", "4e", 0, 0, 0.2471], ["Al", "2b", 0, 0, 0.5]], "relaxed_in": "r²SCAN", "before_relaxation": {"source": "a calculated one from the Alexandria database", "space_group": "I4/mmm", "cell": {"a": 4.391, "c": 15.631}, "sites": [["Zr", "2a", 0, 0, 0], ["Zr", "8g", 0, 0.5, 0.1396], ["Ni", "4e", 0, 0, 0.2486], ["Al", "2b", 0, 0, 0.5]]}}, "values": {"formation_energy_eV_per_atom": -0.275, "energy_above_hull_meV_per_atom": 107, "cohesive_energy_eV_per_atom": 5.44, "band_gap_eV": 0.0, "states_at_fermi_level_per_eV_per_atom": 0.74, "unenhanced_sommerfeld_coefficient_mJ_per_K2_per_mol_of_atoms": 1.75, "density_g_per_cm3": 6.69, "volume_Å3_per_atom": 18.62, "magnetic_order": "antiferromagnetic", "kind_of_order_is_decided_in_this_method": true, "net_moment_μB_per_formula_unit": 0.0, "dimensions_of_bonding": 3, "is_polar": false, "nearest_neighbours_Å": {"Zr–Ni": 2.75, "Zr–Al": 3.09}, "neighbours": {"Zr1": "4 Al at 3.09 Å and 8 Zr at 3.09 Å [cuboctahedron]", "Zr2": "4 Ni (2 at 2.75 and 2 at 2.80 Å), 7 Zr (6 at 3.09 and 1 at 3.41 Å) and 2 Al at 3.09 Å", "Ni": "8 Zr (4 at 2.75 and 4 at 2.80 Å) and 4 Ni at 3.09 Å [distorted cuboctahedron]", "Al": "12 Zr at 3.09 Å [cuboctahedron]"}, "shortest_distances_of_other_pairs_Å": {"Ni–Al": 3.94}, "lowest_mixture_of_other_formulas": [{"formula": "Zr3Al", "space_group": "Pm-3m", "share_of_atoms": 0.5, "formation_energy_eV_per_atom": -0.309, "structure_is_from": "the Materials Project"}, {"formula": "ZrNi", "space_group": "Cmcm", "share_of_atoms": 0.5, "formation_energy_eV_per_atom": -0.456, "structure_is_from": "the Materials Project"}], "energy_above_that_mixture_meV_per_atom": 107}, "notes_on_the_results": {"notes": ["DFT often gives a metal weak moments that the real one lacks, so this one's may not be real."]}, "run_times": {"relaxation_and_ground_state": ["The learned potential PET-OMat, first guess at the structure, which DFT may not use (8 atoms): 7 s on 4 vCPUs (Intel Xeon).", "r²SCAN single point, 9 runs: from 8 s (8 atoms, 243 k-points, light settings) to 98 s (16 atoms, 128 k-points, spin-polarised, light settings) on 4 vCPUs, summing to 4.9 min.", "r²SCAN single point, 5 runs (16 atoms, spin-polarised): from 15 s (128 k-points, light settings) to 31 s (144 k-points, light settings) on 16 vCPUs (AMD EPYC), summing to 1.9 min.", "r²SCAN relaxation (8 atoms, 243 k-points, spin-polarised, 5 steps): 11 s on 16 vCPUs (AMD EPYC).", "r²SCAN single point with band energies (16 atoms, 288 k-points, bands at 102 k-points, spin-polarised): 37 s on 16 vCPUs (AMD EPYC).", "Together these used 63 vCPU-minutes."]}}